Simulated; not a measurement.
{"formula": "RbAuNpTe3", "space_group": "Cmcm", "property": "magnetic ground state among collinear orders", "method": {"name": "r²SCAN+rVV10", "program": "dft", "known_error": "On compounds of Ce, Yb and the actinides in our tests, it told rightly whether a magnet has a net moment or is an antiferromagnet in 29 of 41, and gave moments to 30 of 43 that have no magnetic order."}, "notes": ["The moments are spins alone, and a site's is that within a sphere whose radius is about 0.4 of its atom's shortest bond.", "The values with spin–orbit coupling rest on a further run, with no atom moved and the spins started along c. All the others leave it out. A small change in an actinide's spin doesn't show that the coupling matters little.", "A partly filled 5f shell has several states in r²SCAN, and a calculation can end in one that is up to 0.1 eV per atom above the lowest, with another gap and another ranking of the magnetic orders.", "The moments on neptunium are the spins alone, without the orbital moment, which opposes the spin and is usually as large or larger. The real moments on neptunium, and their order, may be quite different, or they may vanish.", "With moments on an open 5f shell, the gap in r²SCAN+rVV10 was typically one to two thirds of HSE06's in our tests, both without spin–orbit coupling, which may narrow them."], "caution": "Some of these results are doubtful; see the notes after them.", "structure": {"cell": {"a": 4.402, "b": 15.901, "c": 11.378}, "sites": [["Rb", "4c", 0, 0.2467, 0.25], ["Au", "4c", 0, 0.5382, 0.25], ["Np", "4a", 0, 0, 0], ["Te", "4c", 0, 0.9305, 0.25], ["Te", "8f", 0, 0.3686, 0.5478]], "relaxed_in": "r²SCAN+rVV10", "starting_structure": "a calculated one from the Open Quantum Materials Database"}, "values": {"magnetic_order": "antiferromagnetic", "kind_of_order_is_decided_in_this_method": false, "net_moment_μB_per_formula_unit": 0.0, "site_moments_μB": {"Np": [3.37, -3.37]}, "with_spin_orbit": {"sizes_of_spin_moments_μB": {"Np": 3.18}}, "without_it_on_the_same_k_points": {"sizes_of_spin_moments_μB": {"Np": 3.37}}, "list_of_orders_from_another_structure_or_filling": null}, "ground_state": {"method": "r²SCAN+rVV10", "program": "dft", "energy_above_hull_meV_per_atom": 0}, "notes_on_the_results": {"notes": ["The magnetic order is undecided, since the states that were compared may fill their orbitals differently. The values are for the one that ends lowest. Spins are opposed in all of the Np–Np pairs at 4.40 Å and in all at 5.69 Å. The spins form alternating (112) layers, 3.4 Å apart.", "This is the lowest state found from nine collinear starts. With the two compared states relaxed and with the full k-points, this state lies 3.5 meV per Np below parallel spins.", "Two rougher runs on one structure, from the same starting spins, ended 35 meV per atom apart, probably in different states of the electrons, so the differences between the crystal's magnetic orders are in doubt.", "The ground state's band edges weren't searched for again with spin–orbit coupling, so its gap with that may be too wide."]}}